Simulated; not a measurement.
{"formula": "LiCrV(P2O7)2", "space_group": "P1", "property": "electric field gradients and quadrupole couplings", "method": {"name": "r²SCAN+U (U = 1 eV on Cr and 1 eV on V)", "program": "dft", "known_error": "In our tests on 74 crystals, none a known magnet or with a U, 83 quadrupole couplings lay typically 10% from the measured ones, but small ones can be far off, and in four salts with nearly degenerate d orbitals Fe's Mössbauer splittings were mostly 1.6 to 3 times too large."}, "notes": ["The gradients are for atoms at rest. Vzz is the tensor's principal value of largest size. A coupling is the size of eQVzz/h, for the isotope's tabulated quadrupole moment Q (Stone, IAEA, INDC(NDS)-0833, 2021). A site's number counts its element's sites in the structure's order.", "The gradients are those of the magnetic state, whose order, uneven filling of the orbitals or slight distortion can give a site a gradient or an asymmetry that the structure's symmetry forbids. Where it makes a site's atoms differ, the largest is given. An NQR line leaves out the hyperfine field of that order, which would split it.", "The remaining notes are on the crystal's structure and ground state.", "In our tests on oxides, the gap in r²SCAN with a U missed measured ones by 0.5 eV on average, and was about as often too wide as too narrow.", "r²SCAN+U can choose the wrong magnetic order, or give one to a crystal that really has none."], "caution": "The crystal's structure or ground state is in some doubt; see the notes after the results.", "structure": {"cell": {"a": 4.796, "b": 6.908, "c": 7.968, "alpha": 90.25, "beta": 90.79, "gamma": 107.3}, "sites": [["Li", "1a", -0.0028, 0.0032, -0.0034], ["Cr", "1a", 0.053, 0.0565, 0.3641], ["V", "1a", 0.6218, 0.6003, 0.8552], ["P", "1a", 0.0706, 0.4243, 0.0839], ["P", "1a", 0.233, 0.8495, 0.6778], ["P", "1a", 0.4408, 0.8143, 0.1847], ["P", "1a", 0.628, 0.2367, 0.5843], ["O", "1a", 0.001, 0.8141, 0.8134], ["O", "1a", 0.114, 0.8408, 0.5028], ["O", "1a", 0.2263, 0.9377, 0.1745], ["O", "1a", 0.2562, 0.5824, 0.2175], ["O", "1a", 0.2616, 0.4111, 0.9342], ["O", "1a", 0.4182, 0.7038, 0.6987], ["O", "1a", 0.4389, 0.2371, 0.4319], ["O", "1a", 0.4425, 0.071, 0.7182], ["O", "1a", 0.5833, 0.8145, 0.0127], ["O", "1a", 0.6613, 0.8701, 0.3241], ["O", "1a", 0.7046, 0.4323, 0.6882], ["O", "1a", 0.8162, 0.4997, 0.0265], ["O", "1a", 0.9033, 0.1824, 0.5485], ["O", "1a", 0.9672, 0.2226, 0.1701]], "relaxed_in": "r²SCAN+U (U = 1 eV on Cr and 1 eV on V)", "starting_structure": "a calculated one from the Materials Project"}, "values": {"sites": {"Li": {"Vzz_1e21_V_per_m2": 0.148, "asymmetry": 0.52, "isotope": "7Li", "quadrupole_coupling_size_MHz": 0.143, "highest_NQR_line_MHz": 0.075}, "Cr": {"Vzz_1e21_V_per_m2": 1.91, "asymmetry": 0.74, "isotope": "53Cr", "quadrupole_coupling_size_MHz": 6.93, "highest_NQR_line_MHz": 3.77}, "V": {"Vzz_1e21_V_per_m2": 6.63, "asymmetry": 0.44, "Vzz_axis": "towards a neighbouring O", "isotope": "51V", "quadrupole_coupling_size_MHz": 8.34, "highest_NQR_line_MHz": 1.75}, "P1": {"Vzz_1e21_V_per_m2": 3.96, "asymmetry": 0.64}, "P2": {"Vzz_1e21_V_per_m2": 4.54, "asymmetry": 0.77}, "P3": {"Vzz_1e21_V_per_m2": 5.54, "asymmetry": 0.49}, "P4": {"Vzz_1e21_V_per_m2": 6.39, "asymmetry": 0.26}, "O1": {"Vzz_1e21_V_per_m2": 9.35, "asymmetry": 0.33, "isotope": "17O", "quadrupole_coupling_size_MHz": 5.79, "highest_NQR_line_MHz": 1.7}, "O2": {"Vzz_1e21_V_per_m2": 9.29, "asymmetry": 0.44, "isotope": "17O", "quadrupole_coupling_size_MHz": 5.75, "highest_NQR_line_MHz": 1.66}, "O3": {"Vzz_1e21_V_per_m2": 9.47, "asymmetry": 0.39, "isotope": "17O", "quadrupole_coupling_size_MHz": 5.87, "highest_NQR_line_MHz": 1.71}, "O4": {"Vzz_1e21_V_per_m2": 12.9, "asymmetry": 0.53, "isotope": "17O", "quadrupole_coupling_size_MHz": 7.99, "highest_NQR_line_MHz": 2.28}, "O5": {"Vzz_1e21_V_per_m2": 9.32, "asymmetry": 0.39, "isotope": "17O", "quadrupole_coupling_size_MHz": 5.77, "highest_NQR_line_MHz": 1.68}, "O6": {"Vzz_1e21_V_per_m2": 9.39, "asymmetry": 0.03, "isotope": "17O", "quadrupole_coupling_size_MHz": 5.81, "highest_NQR_line_MHz": 1.74}, "O7": {"Vzz_1e21_V_per_m2": 9.95, "asymmetry": 0.46, "isotope": "17O", "quadrupole_coupling_size_MHz": 6.16, "highest_NQR_line_MHz": 1.78}, "O8": {"Vzz_1e21_V_per_m2": 12.7, "asymmetry": 0.51, "isotope": "17O", "quadrupole_coupling_size_MHz": 7.89, "highest_NQR_line_MHz": 2.26}, "O9": {"Vzz_1e21_V_per_m2": 9.32, "asymmetry": 0.33, "isotope": "17O", "quadrupole_coupling_size_MHz": 5.77, "highest_NQR_line_MHz": 1.7}, "O10": {"Vzz_1e21_V_per_m2": 9.81, "asymmetry": 0.32, "isotope": "17O", "quadrupole_coupling_size_MHz": 6.07, "highest_NQR_line_MHz": 1.79}, "O11": {"Vzz_1e21_V_per_m2": 10.3, "asymmetry": 0.17, "isotope": "17O", "quadrupole_coupling_size_MHz": 6.37, "highest_NQR_line_MHz": 1.9}, "O12": {"Vzz_1e21_V_per_m2": 10.0, "asymmetry": 0.02, "isotope": "17O", "quadrupole_coupling_size_MHz": 6.19, "highest_NQR_line_MHz": 1.86}, "O13": {"Vzz_1e21_V_per_m2": 9.85, "asymmetry": 0.21, "isotope": "17O", "quadrupole_coupling_size_MHz": 6.1, "highest_NQR_line_MHz": 1.81}, "O14": {"Vzz_1e21_V_per_m2": 9.73, "asymmetry": 0.37, "isotope": "17O", "quadrupole_coupling_size_MHz": 6.02, "highest_NQR_line_MHz": 1.76}}}, "ground_state": {"method": "r²SCAN+U", "program": "dft", "energy_above_hull_meV_per_atom": 7, "magnetic_order": "ferromagnetic"}, "notes_on_the_results": {"notes": ["By Löwdin's projections, V's d orbitals hold 3.04 electrons, and dxy + dx²−y² − (dxz + dyz)/2 − dz² is +0.59, with z along the axis of Vzz. These counts move charge from anions to cations, so they compare only between sites with like neighbours, and to about 0.03 electron. A positive imbalance makes Vzz more positive, but uneven p orbitals, which aren't counted, often outweigh it.", "The remaining notes are on the crystal's structure and ground state.", "The electrons with a U may settle in several states, and this is the lowest that a search found in this cell."]}, "run_times": {"this_property": ["r²SCAN+U single point with electric field gradients (21 atoms, 192 k-points, spin-polarised): 86 s on 16 vCPUs (AMD EPYC).", "r²SCAN+U single point (21 atoms, 192 k-points, spin-polarised): 60 s on 16 vCPUs (AMD EPYC).", "Together these used 39 vCPU-minutes."]}}